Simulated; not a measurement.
{"formula": "Ba2Cu2In", "space_group": "Cmmm", "property": "plasma frequency and Fermi velocity", "method": {"name": "r²SCAN", "program": "The DFT code and BoltzTraP2 26.3.1", "known_error": "In our tests on 28 metals, its plasma frequencies missed the measured ones by 13% in the median and were mostly too high, most of all in the magnets Fe and FeSn, at 1.7 and 2.6 times the measured."}, "notes": ["BoltzTraP2 interpolated the bands from 616 irreducible k-points. The sums over the Fermi surface are at 300 K, without spin–orbit coupling. The plasma frequency is Drude's, unscreened. All electrons are taken to have one mean free path λ, which isn't calculated. Correlations that make electrons heavier are left out."], "structure": {"cell": {"a": 4.316, "b": 15.774, "c": 4.372}, "sites": [["Ba", "4i", 0, 0.1286, 0], ["Cu", "4j", 0, 0.2891, 0.5], ["In", "2c", 0.5, 0, 0.5]], "relaxed_in": "r²SCAN", "starting_structure": "a calculated one from the Alexandria database"}, "values": {"plasma_frequency_eV": 4.02, "rms_fermi_velocity_1e5_m_per_s": 5.44, "resistivity_times_mean_free_path_1e-16_ohm_m2": 17.5, "lowest_plasma_frequency_eV": 3.26, "highest_plasma_frequency_eV": 4.66, "resistivity_times_mean_free_path_along_best_axis_1e-16_ohm_m2": 13.5, "resistivity_times_mean_free_path_along_worst_axis_1e-16_ohm_m2": 24.0}, "ground_state": {"method": "r²SCAN", "program": "dft", "energy_above_hull_meV_per_atom": 97, "magnetic_order": "none"}, "notes_on_the_results": {"notes": ["The plasma frequency is 4.66 eV along a, 4.00 along c and 3.26 along b, with a root mean square of 4.02. On their own k-mesh, these sums have 0.62 states per eV and atom at the Fermi level.", "The resistivity times λ is 13.5 × 10⁻¹⁶ Ω m² along a, 18.0 along c and 24.0 along b, with a harmonic mean of 17.5."]}, "run_times": {"this_property": ["r²SCAN single point with band energies, 2 runs (5 atoms, 320 k-points): 15 s (bands at 112 k-points) and 18 s (bands at 240 k-points) on 4 vCPUs (AMD EPYC).", "r²SCAN single point with band energies, 3 runs (5 atoms, 320 k-points): from 11 s (bands at 320 k-points) to 12 s (bands at 616 k-points) on 16 vCPUs (AMD EPYC), summing to 35 s.", "BoltzTraP2, band interpolation and Boltzmann transport, 3 runs (5 atoms, 5 bands): from 6 s (240 irreducible k-points) to 8 s (616 irreducible k-points) on 4 vCPUs (AMD EPYC), summing to 21 s.", "Together these used 13 vCPU-minutes."]}}